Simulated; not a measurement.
{"formula": "Na3Li2NpO6", "space_group": "C2/m", "property": "band gap", "method": {"name": "HSE06, without phonons or spin–orbit coupling, but for the values that name the coupling", "program": "dft", "known_error": "In our three tests on gaps that end in an empty f level, HSE06 without spin–orbit coupling lay 0 to 1.1 eV above the measured optical gap."}, "notes": ["HSE06's band edges were sought on its k-mesh, at points where the ground state's bands lie at or near their edges, and where its own levels pointed to a narrower gap. So a place that symmetry doesn't fix is usually taken from those bands, and is only rough.", "The change that spin–orbit coupling makes to the gap is from HSE06 made self-consistent with it.", "Coordinates of k are in the reciprocal axes of the conventional cell."], "values": {"band_gap_eV": 3.16, "gap_type": "indirect, but nearly direct", "valence_top_at": "near k = (0.41, 0.03, −0.39)", "conduction_bottom_at": "zone-boundary point k = (0, 1, 0.5)", "least_direct_gap_eV": 3.17, "least_direct_gap_at": "near k = (0.41, 0.03, −0.39)", "band_gap_with_spin_orbit_eV": 2.87, "least_direct_gap_with_spin_orbit_eV": 2.88}, "structure": {"cell": {"a": 5.406, "b": 9.414, "c": 5.632, "beta": 108.13}, "sites": [["Na", "2a", 0, 0, 0], ["Na", "4g", 0, 0.3195, 0], ["Li", "4h", 0, 0.1681, 0.5], ["Np", "2d", 0, 0.5, 0.5], ["O", "4i", 0.2663, 0, 0.7142], ["O", "8j", 0.2263, 0.3458, 0.7125]], "relaxed_in": "r²SCAN", "starting_structure": "a calculated one from the Alexandria database"}, "ground_state": {"method": "r²SCAN", "program": "dft", "energy_above_hull_meV_per_atom": 8, "band_gap_eV": 1.39, "band_gap_with_spin_orbit_eV": 1.16, "magnetic_order": "none"}, "run_times": {"this_property": ["HSE06 single point with band energies, 2 runs (12 atoms): 26 s (3×3×3 k-mesh, bands at 3 k-points) and 2.9 min (5×5×5 k-mesh, bands at 9 k-points) on 16 vCPUs.", "HSE06+SOC single point with band energies (12 atoms, 3×3×3 k-mesh, bands at 3 k-points): 2.0 min on 16 vCPUs (AMD EPYC).", "Together these used 85 vCPU-minutes."]}}